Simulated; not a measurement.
{"formula": "VMnGa5", "space_group": "Cmmm", "property": "relaxed structure and formation energy", "method": {"name": "r²SCAN", "program": "dft", "known_error": "On magnetic metals in our tests, it missed measured formation enthalpies by 0.08 eV per atom and volumes by 2% on average. Its competing phases and elements may have used any of our builds. Put on one zero, their energies agreed within 0.13 meV per atom in nine of ten, but about one magnetic run in fifty ended in another state."}, "notes": ["A learned potential took the relaxation's first steps, and DFT finished it. No distortion of lower symmetry was looked for, except any that an order of spins or orbitals brings, so the crystal may be unstable against one.", "The hull is built from a list of measured and predicted phases of these elements, in the same method. Most of those were relaxed by a learned potential and then loosely by DFT, which in a few left the potential's cell as it was.", "In our tests the cohesive energies of 22 transition metals missed by 0.4 eV per atom on average, and a compound carries its elements' errors in proportion.", "The states at the Fermi level are averaged over about 0.1 eV.", "A label such as Ga1 counts that element's sites, in the structure's order.", "The formation energy is relative to bcc V, antiferromagnetic δ-Mn (lower in r²SCAN than its usual form) and α-Ga.", "Our list of phases has no other structure of this formula, so none was compared.", "The relaxed crystal is itself among the listed phases, one from the Materials Project.", "r²SCAN can give a metal moments that are too large, or that the real one lacks, and can choose the wrong order."], "structure": {"cell": {"a": 12.538, "b": 12.514, "c": 2.676}, "sites": [["V", "4g", 0.1797, 0, 0], ["Mn", "4i", 0, 0.32, 0], ["Ga", "2c", 0.5, 0, 0.5], ["Ga", "2d", 0, 0, 0.5], ["Ga", "8q", 0.1171, 0.1785, 0.5], ["Ga", "8q", 0.1784, 0.3836, 0.5]], "relaxed_in": "r²SCAN", "before_relaxation": {"source": "a calculated one from the Materials Project", "space_group": "Cmmm", "cell": {"a": 12.538, "b": 12.622, "c": 2.69}, "sites": [["V", "4g", 0.1806, 0, 0], ["Mn", "4i", 0, 0.3217, 0], ["Ga", "2c", 0.5, 0, 0.5], ["Ga", "2d", 0, 0, 0.5], ["Ga", "8q", 0.1156, 0.1796, 0.5], ["Ga", "8q", 0.1782, 0.3827, 0.5]]}}, "values": {"formation_energy_eV_per_atom": -0.209, "energy_above_hull_meV_per_atom": 27, "cohesive_energy_eV_per_atom": 3.37, "band_gap_eV": 0.0, "states_at_fermi_level_per_eV_per_atom": 0.25, "unenhanced_sommerfeld_coefficient_mJ_per_K2_per_mol_of_atoms": 0.58, "density_g_per_cm3": 7.19, "volume_Å3_per_atom": 14.99, "magnetic_order": "ferromagnetic", "kind_of_order_is_decided_in_this_method": true, "net_moment_μB_per_formula_unit": 2.95, "dimensions_of_bonding": 3, "is_polar": false, "nearest_neighbours_Å": {"Mn–Ga": 2.62, "V–Ga": 2.62}, "neighbours": {"V": "10 Ga (2 at 2.62, 4 at 2.66 and 4 at 2.72 Å) and 2 V at 2.68 Å", "Mn": "10 Ga (2 at 2.62, 4 at 2.66 and 4 at 2.73 Å) and 2 Mn at 2.68 Å", "Ga1": "4 Mn at 2.62 Å and 6 Ga (4 at 2.67 and 2 at 2.68 Å)", "Ga2": "4 V at 2.62 Å and 6 Ga (4 at 2.67 and 2 at 2.68 Å)", "Ga3": "2 Mn at 2.66 Å, 6 Ga (1 at 2.67, 4 at 2.68 and 1 at 2.94 Å) and 2 V at 2.72 Å", "Ga4": "2 V at 2.66 Å, 6 Ga (1 at 2.67, 4 at 2.68 and 1 at 2.91 Å) and 2 Mn at 2.73 Å"}, "lowest_mixture_of_other_formulas": [{"formula": "V2Ga5", "space_group": "P4/mbm", "share_of_atoms": 0.5, "formation_energy_eV_per_atom": -0.305, "structure_is_from": "the Materials Project"}, {"formula": "MnGa4", "space_group": "Im-3m", "share_of_atoms": 0.357, "formation_energy_eV_per_atom": -0.14, "structure_is_from": "the Materials Project"}, {"formula": "MnGa", "space_group": "P4/mmm", "share_of_atoms": 0.143, "formation_energy_eV_per_atom": -0.236, "structure_is_from": "the Materials Project"}], "energy_above_that_mixture_meV_per_atom": 27}, "notes_on_the_results": {"notes": ["Its electrons could fill whole bands, but these overlap the next by at least 0.88 eV."]}, "run_times": {"relaxation_and_ground_state": ["r²SCAN single point, 6 runs (spin-polarised): from 16 s (14 atoms, 288 k-points, light settings) to 2.5 min (28 atoms, 132 k-points, light settings) on 4 vCPUs, summing to 5.9 min.", "r²SCAN single point, 9 runs (spin-polarised): from 12 s (14 atoms, 432 k-points) to 75 s (28 atoms, 162 k-points, light settings) on 16 vCPUs, summing to 4.4 min.", "r²SCAN single point, 6 runs (spin-polarised): from 3 s (28 atoms, 144 k-points, light settings) to 4 s (56 atoms, 64 k-points, light settings) on one H100 GPU, summing to 23 s.", "r²SCAN relaxation (14 atoms, 180 k-points, spin-polarised, 5 steps): 4 s on one H100 GPU.", "r²SCAN relaxation, 2 runs (28 atoms, 120 k-points, spin-polarised): 50 s (5 steps) and 98 s (6 steps) on 16 vCPUs.", "r²SCAN relaxation (28 atoms, 90 k-points, spin-polarised, 6 steps): 3.6 min on 4 vCPUs (Intel Xeon Platinum 8488C).", "r²SCAN single point with band energies (14 atoms, 416 k-points, bands at 184 k-points, spin-polarised): 2.4 min on 4 vCPUs (Intel Xeon 6975P-C).", "Together these used 2.6 vCPU-hours and 26 s of an H100."]}}